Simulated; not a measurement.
{"formula": "NaZr2(PO4)3", "space_group": "R-3c", "property": "Bader charges", "method": {"name": "r²SCAN, with Bader's analysis of the density", "program": "our DFT code", "known_error": "In our tests on over 100 crystals, our DFT code's and VASP's mean charges of an element differed by 0.01 e in the median, and by about 0.3 e at most, in perchlorates, where our DFT code's match a calculation with all the electrons."}, "notes": ["A Bader charge is not an oxidation state: in a salt it's usually smaller, and in an alloy it also counts how the atoms share the space.", "Our own script averages the atoms' charges, and gives any maximum of the density on a bond between two like atoms of a non-metal or metalloid to those atoms.", "The remaining notes are on the crystal's structure and ground state.", "The gap in r²SCAN is typically 20 to 30% too narrow, by our tests."], "values": {"mean_charges_e": {"Na": 0.92, "Zr": 2.82, "P": 3.92, "O": -1.53}, "mean_basin_volumes_Å3": {"Na": 10.0, "Zr": 10.0, "P": 2.8, "O": 17.4}}, "structure": {"cell": {"a": 8.857, "c": 22.667}, "sites": [["Na", "6b", 0, 0, 0], ["Zr", "12c", 0, 0, 0.1447], ["P", "18e", 0.2917, 0, 0.25], ["O", "36f", 0.0117, 0.1985, 0.1947], ["O", "36f", 0.0231, 0.1934, 0.9145]], "relaxed_in": "r²SCAN", "starting_structure": "a measured one from the Crystallography Open Database"}, "ground_state": {"method": "r²SCAN", "program": "our DFT code", "energy_above_hull_meV_per_atom": 0, "magnetic_order": "none"}, "notes_on_the_results": {"notes": ["The basins leave out 4% of the cell, where the density is under 0.001 electrons per bohr³."]}, "run_times": {"this_property": ["Our DFT code, r²SCAN single point with Bader charges (36 atoms, 108 k-points): 22 s on 16 vCPUs (AMD EPYC)."]}}